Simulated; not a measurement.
{"material": "amorphous Ta₇₂Mg₂₈ oxide", "family": "amorphous high-κ oxides", "design": {"base": "Ta", "second": "Mg", "second_percent": 28, "third": null, "third_percent": 0, "fourth": null, "fourth_percent": 0, "nitrogen": 0}, "nominal_atomic_percent": {"Mg": 9.09, "O": 67.53, "Ta": 23.38}, "method": "One cell of this glass, which learned potentials quenched from the melt and DFT then relaxed. One cell's values scatter about the glass's. Springs kept the hot anions from pairing. So fast a quench leaves more disorder than a real glass has, and the composition may really crystallise or unmix. VASP then calculated the cells in r²SCAN+rVV10 at one k-point, without spin. A cell counts as relaxed if no force is over 0.15 eV/Å. A learned potential proposes how the ions follow a strain or a field, and directions in which it slides are pinned. That can leave one cell's modulus a fifth too high. The moduli are Voigt's averages, an upper bound. Neighbours are counted within 1.32 times the cation's usual distance to its three nearest anions, and their means are over the cations. The mean bond length averages each kind of bond's median. The formation energy is from the elements' crystals and molecules, whose runs had their own cutoff and k-meshes, with no correction. The electrons' responses are plain r²SCAN's. The spectrum is of independent electrons on a finer mesh, with the empty bands raised by HSE06's shift. Tauc's line is fitted where α is 30,000 to 200,000 per cm, and no gap is given where it ends well below the cells' lowest transitions. The index is at 633 nm, from ε∞ in a finite field, with that spectrum's dispersion.", "check_against_measurements": {"summary": "Against measurements on dense films and bulk glasses of oxides and oxynitrides, this method's mean error, and its root-mean-square error in a change, were: density 1% low and 5% (45 cases); Young's modulus 18% low and 21% (29 cases); index 1% high and 3% (34 cases); dielectric constant κ 3% low and 37% (76 cases); Tauc gap 13% low and 23% (31 cases, and 1 with no value). Over amorphous materials of all sorts, they were 1% high and 2% for 50 bond lengths, and 1% high and 13% for 53 coordination numbers. No formation energy or thermal conductivity was compared.", "properties": {"density": {"bar": "met", "least_change_taken_as_resolved": "12%"}, "Young's modulus": {"bar": "missed, with an error in a change of 21% (23% among films), against a bar of 11% and 64% for predicting no change", "least_change_taken_as_resolved": "26%"}, "refractive index": {"bar": "missed, with an error in a change of 4.1% among films, against a bar of 3.5% and 19% for predicting no change", "least_change_taken_as_resolved": "7%"}, "dielectric constant κ": {"bar": "missed, with an error in a change of 37% (45% among films), against a bar of 15% and 90% for predicting no change", "least_change_taken_as_resolved": "57%"}, "Tauc gap": {"bar": "missed, with an error in a change of 23%, against a bar of 9% and 39% for predicting no change", "least_change_taken_as_resolved": "26%"}, "mean bond length": {"bar": "missed, with an error in a change of 2.7% among films, against a bar of 2% and 22% for predicting no change", "least_change_taken_as_resolved": "4%"}, "mean coordination number": {"bar": "missed, with an error in a change of 13% (15% among films), against a bar of 10% and 69% for predicting no change", "least_change_taken_as_resolved": "17%"}}}, "atoms_in_the_cell": {"Mg": 9, "O": 69, "Ta": 24}, "density_g_per_cm3": 7.288, "youngs_modulus_gpa": 103.485, "mean_coordination": 5.879, "mean_bond_length_angstrom": 2.003, "formation_energy_ev_per_atom": -3.04, "static_dielectric_constant": 16.288, "refractive_index": 2.064, "tauc_gap_ev": 4.621, "bulk_modulus_gpa": 94.646, "shear_modulus_gpa": 39.265, "electronic_dielectric_constant": 4.097, "hse06_gap_between_levels_at_gamma_ev": 4.592, "failures": [], "structure_from_the_learned_potential": {"cubic_cell_side_angstrom": 10.983, "positions_angstrom": {"Mg": [[5.799, 7.756, 8.999], [10.981, 9.994, 5.382], [1.966, 6.928, 5.633], [5.453, 1.186, 3.069], [9.748, 3.067, 0.516], [10.088, 5.237, 3.351], [5.184, 8.558, 2.101], [7.507, 1.547, 8.987], [3.621, 6.182, 7.645]], "O": [[7.06, 4.558, 1.053], [4.834, 9.584, 9.154], [8.858, 9.919, 0.794], [2.963, 1.614, 7.363], [0.084, 2.114, 10.293], [4.873, 3.157, 2.621], [2.828, 2.835, 9.952], [4.041, 8.957, 0.445], [6.102, 10.273, 1.533], [2.584, 7.267, 1.523], [5.616, 3.416, 9.819], [6.893, 8.22, 10.604], [2.991, 4.947, 3.072], [6.128, 2.629, 7.614], [3.999, 6.88, 9.536], [9.123, 9.644, 5.897], [1.786, 5.749, 10.722], [6.505, 10.936, 5.125], [2.711, 2.957, 4.998], [6.383, 7.072, 1.863], [4.279, 4.364, 7.872], [5.731, 5.304, 4.441], [8.094, 2.166, 10.813], [0.071, 2.027, 4.5], [4.048, 10.377, 6.642], [7.294, 8.91, 8.199], [4.612, 0.89, 9.231], [9.119, 6.251, 1.71], [1.942, 10.951, 5.137], [3.581, 5.567, 5.524], [0.924, 0.056, 1.198], [9.73, 10.98, 3.621], [5.686, 6.349, 7.385], [7.332, 0.43, 7.378], [2.382, 8.326, 4.121], [2.411, 9.043, 9.022], [4.127, 4.719, 0.633], [9.784, 8.635, 8.519], [9.734, 4.522, 5.215], [3.428, 0.514, 0.409], [0.702, 8.448, 6.435], [5.769, 1.542, 0.79], [0.216, 9.212, 3.492], [9.457, 10.972, 9.308], [6.819, 5.794, 9.731], [9.619, 1.157, 1.565], [9.278, 2.45, 8.099], [8.286, 2.245, 5.169], [0.017, 8.284, 1.35], [7.45, 1.442, 2.768], [3.812, 7.911, 6.256], [5.308, 2.477, 4.993], [6.802, 8.011, 5.686], [1.641, 0.513, 9.274], [10.091, 4.797, 10.583], [0.582, 5.679, 1.913], [1.756, 6.378, 7.587], [4.183, 10.772, 3.604], [0.243, 0.509, 6.931], [10.194, 5.903, 7.641], [1.728, 2.994, 1.285], [9.108, 7.402, 10.544], [0.701, 7.603, 9.916], [0.508, 3.11, 7.02], [7.021, 10.862, 10.196], [9.653, 3.468, 2.537], [7.886, 4.515, 7.374], [4.849, 8.237, 3.98], [0.511, 6.5, 4.227]], "Ta": [[4.017, 2.645, 8.578], [5.584, 3.513, 0.819], [6.709, 1.664, 5.973], [3.478, 9.718, 4.886], [0.267, 7.481, 7.951], [1.428, 1.837, 5.793], [10.67, 6.375, 0.236], [7.736, 0.703, 0.961], [5.082, 10.576, 10.887], [1.14, 7.6, 2.865], [2.701, 7.693, 10.516], [1.798, 1.419, 0.058], [7.523, 6.49, 0.621], [10.435, 10.19, 1.975], [9.334, 1.913, 3.528], [10.629, 1.197, 8.601], [5.241, 6.971, 5.319], [2.347, 4.766, 1.299], [4.183, 4.099, 4.325], [9.79, 4.198, 6.966], [8.448, 9.146, 9.758], [6.286, 4.731, 8.293], [7.44, 9.666, 6.38], [3.347, 10.56, 8.356]]}}, "structure_relaxed_by_dft": {"cubic_cell_side_angstrom": 10.888, "positions_angstrom": {"Mg": [[5.747, 7.666, 8.925], [0.037, 9.954, 5.321], [1.961, 6.868, 5.577], [5.358, 1.188, 3.012], [9.583, 3.064, 0.504], [9.964, 5.203, 3.357], [5.145, 8.506, 2.101], [7.484, 1.506, 8.891], [3.607, 6.133, 7.552]], "O": [[7.039, 4.513, 1.055], [4.72, 9.453, 9.065], [8.752, 9.82, 0.781], [2.913, 1.563, 7.299], [0.078, 2.147, 10.227], [4.814, 3.145, 2.585], [2.793, 2.827, 9.877], [3.964, 8.85, 0.459], [6.078, 10.169, 1.513], [2.539, 7.134, 1.493], [5.547, 3.387, 9.712], [6.774, 8.177, 10.539], [2.982, 4.95, 3.055], [6.098, 2.594, 7.534], [3.981, 6.766, 9.439], [9.12, 9.506, 5.849], [1.746, 5.662, 10.586], [6.462, 10.752, 5.04], [2.67, 2.982, 4.999], [6.281, 6.981, 1.898], [4.254, 4.309, 7.723], [5.749, 5.188, 4.458], [7.937, 2.174, 10.736], [0.063, 2.01, 4.456], [4.08, 10.326, 6.554], [7.233, 8.77, 8.115], [4.561, 0.853, 9.128], [9.031, 6.228, 1.718], [1.96, 0.001, 5.088], [3.568, 5.557, 5.459], [0.918, 0.043, 1.199], [9.568, 10.864, 3.607], [5.644, 6.319, 7.308], [7.292, 0.377, 7.294], [2.422, 8.205, 4.064], [2.307, 8.865, 8.774], [4.122, 4.705, 0.619], [9.769, 8.661, 8.465], [9.725, 4.497, 5.233], [3.387, 0.492, 0.403], [0.821, 8.454, 6.337], [5.664, 1.498, 0.779], [0.301, 9.193, 3.474], [9.332, 0.074, 9.23], [6.741, 5.752, 9.66], [9.525, 1.147, 1.554], [9.148, 2.502, 8.067], [8.202, 2.248, 5.152], [10.829, 8.187, 1.384], [7.343, 1.454, 2.751], [3.83, 7.862, 6.219], [5.223, 2.381, 4.91], [6.886, 7.832, 5.58], [1.609, 0.485, 9.201], [9.903, 4.761, 10.439], [0.555, 5.58, 1.903], [1.754, 6.315, 7.526], [4.121, 10.656, 3.474], [0.222, 0.484, 6.861], [10.144, 5.988, 7.625], [1.745, 2.93, 1.359], [8.994, 7.355, 10.431], [0.69, 7.59, 9.92], [0.503, 3.036, 7.085], [6.938, 10.762, 10.065], [9.519, 3.462, 2.509], [7.837, 4.559, 7.287], [4.881, 8.21, 3.982], [0.471, 6.454, 4.218]], "Ta": [[3.981, 2.618, 8.502], [5.56, 3.476, 0.794], [6.636, 1.587, 5.9], [3.507, 9.618, 4.823], [0.389, 7.574, 7.906], [1.415, 1.806, 5.76], [10.551, 6.303, 0.237], [7.638, 0.68, 0.971], [5.019, 10.457, 10.776], [1.122, 7.523, 2.85], [2.673, 7.577, 10.407], [1.764, 1.415, 0.091], [7.429, 6.453, 0.629], [10.329, 10.096, 1.976], [9.233, 1.911, 3.514], [10.544, 1.268, 8.51], [5.255, 6.877, 5.283], [2.336, 4.723, 1.293], [4.156, 4.048, 4.289], [9.754, 4.258, 6.999], [8.363, 9.101, 9.673], [6.241, 4.687, 8.202], [7.427, 9.512, 6.293], [3.267, 10.453, 8.234]]}}, "run_times": ["melt and quench on the learned potential PET-MAD-S 1.6 (with VASP's single points, to correct its pressure), 6 runs (102 to 104 atoms): 7,402 to 7,946 s each on 4 vCPUs (AMD EPYC).", "r²SCAN+rVV10 relaxation in VASP, 6 runs (102 to 104 atoms): 411 to 903 s each on 16 vCPUs (AMD EPYC, Intel Xeon).", "r²SCAN response to a field in VASP, 4 runs (102 to 104 atoms): 1,175 to 3,326 s each on 16 vCPUs (AMD EPYC, Intel Xeon).", "r²SCAN+rVV10 force constants in VASP, 4 runs (102 to 104 atoms): 672 to 995 s each on 16 vCPUs (AMD EPYC).", "r²SCAN+rVV10 elastic constants in VASP, 6 runs (102 to 104 atoms): 955 to 1,471 s each on 16 vCPUs (AMD EPYC, Intel Xeon).", "HSE06 levels in VASP, 4 runs (102 to 104 atoms): 245 to 335 s each on 16 vCPUs (AMD EPYC).", "r²SCAN optical spectrum in VASP, 4 runs (102 to 104 atoms): 562 to 1,541 s each on 16 vCPUs (AMD EPYC, Intel Xeon)."]}